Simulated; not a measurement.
{"series": "A molecule breaks one of a surface atom's bonds (the etchant: Cl₂; the proton's relay: none; the surface: Si(100)-(2×1), with one Cl on each dimer atom; the site: 1; the atom's end groups: Cl; the atom's bonds to the solid: 3; the kind of bond: one to the solid)", "what_changes": "the atom's replaced neighbours, and where an atom has unlike bonds the one that breaks", "about": "These values are gathered from the members' own records, and the series may have further members that aren't given here. A pair of members is compared in the methods that have both. The methods disagree on it if two put it in opposite orders, each by more than any stated margin, and it's otherwise too close to tell if one is within that margin. Signs are counted likewise. A percentage is null where the mean size is within the margin. Agreement between methods doesn't show that they're right.", "quantities": [{"quantity": "the adsorption energy, in eV", "methods_and_checks": ["Plane-wave PAW DFT on slabs in VASP 6.6.1, with no zero-point terms. A learned potential proposed the structures, r²SCAN+rVV10 converged them, and any other method is a single point on those. Where 17 saddles from the same search were set against experiments, mostly for small molecules on silicon and metals, r²SCAN+rVV10's energy from the gas was off by 0.38 eV on average (70% of their mean size), and too low in 16. Against seven measured activation energies of eliminations from silanes, halodisilanes and germanes in the gas, r²SCAN+rVV10 with zero-point terms was off by 0.18 eV on average (8%), and missed our mark on the changes between like reactions (0.28 eV off, or about 100% of their mean size). On those molecules ωB97M-V (7%) and CCSD(T) (5%) met our marks. The highest step of one atom's removal didn't predict the measured activation energies of eight whole etches of Si and SiO₂, and missed our mark. Three of those, all by halogens or their atoms, had a stage for which no path to a stable product was found, and the other five were off by 0.8 eV on average (about 80%). These checks, and any counts of repeated searches, are from calculations in our DFT code, another code. The quickest 26 of 28 steps that were searched afresh in both codes had the same sort of outcome, though in one a search found only a part of the path. Their r²SCAN+rVV10 barriers and other energies differed by a mean 0.018 eV (under 2%), and by at most 0.05 eV but for two reaction energies (0.13 and 0.28 eV), whose searches probably found different products. The other 2 weren't compared. RPBE has no dispersion term, so can put a state that dispersion binds, as it does a large adsorbed molecule, far too high. The methods' agreement is therefore also counted without it."], "members": [{"member": "1 Ge, bond to *Ge (a back bond)", "note": "Its own record lists a doubt. A search for the etchant's first reaction there has a record of its own.", "r²SCAN+rVV10": -0.19, "HSE06-D3(BJ)": -0.19, "rev-vdW-DF2": -0.17, "RPBE": 0.11}, {"member": "1 Ge, bond to *Si (a back bond)", "note": "Its own record lists a doubt. A search for the etchant's first reaction there has a record of its own.", "r²SCAN+rVV10": -0.18, "HSE06-D3(BJ)": -0.19, "rev-vdW-DF2": -0.17, "RPBE": 0.1}, {"member": "2 Ge, bond to *Ge (a back bond)", "note": "Its own record lists a doubt. A search for the etchant's first reaction there has a record of its own.", "r²SCAN+rVV10": -0.18, "HSE06-D3(BJ)": -0.19, "rev-vdW-DF2": -0.17, "RPBE": 0.1}, {"member": "3 Ge, bond to *Ge (a back bond)", "note": "Its own record lists a doubt. A search for the etchant's first reaction there has a record of its own.", "r²SCAN+rVV10": -0.18, "HSE06-D3(BJ)": -0.19, "rev-vdW-DF2": -0.17, "RPBE": 0.1}], "agreement": {"margin": 0.03, "all methods but RPBE": {"on_each_member's_sign": {"agree": 4, "disagree": 0}, "on_each_pair's_order": {"agree": 0, "disagree": 0, "too_close_to_tell": 6}}, "all methods": {"on_each_member's_sign": {"agree": 0, "disagree": 4}, "on_each_pair's_order": {"agree": 0, "disagree": 0, "too_close_to_tell": 6}}, "HSE06-D3(BJ) against r²SCAN+rVV10": {"on_each_member's_sign": {"agree": 4, "disagree": 0}, "on_each_pair's_order": {"agree": 0, "disagree": 0, "too_close_to_tell": 6}, "mean_difference": -0.0075, "mean_absolute_difference_as_percent_of_the_mean_size": 4.1, "mean_absolute_difference_in_changes_between_members_as_percent_of_their_mean_size": null}, "rev-vdW-DF2 against r²SCAN+rVV10": {"on_each_member's_sign": {"agree": 4, "disagree": 0}, "on_each_pair's_order": {"agree": 0, "disagree": 0, "too_close_to_tell": 6}, "mean_difference": 0.0125, "mean_absolute_difference_as_percent_of_the_mean_size": 6.8, "mean_absolute_difference_in_changes_between_members_as_percent_of_their_mean_size": null}, "RPBE against r²SCAN+rVV10": {"on_each_member's_sign": {"agree": 0, "disagree": 4}, "on_each_pair's_order": {"agree": 0, "disagree": 0, "too_close_to_tell": 6}, "mean_difference": 0.285, "mean_absolute_difference_as_percent_of_the_mean_size": 156.2, "mean_absolute_difference_in_changes_between_members_as_percent_of_their_mean_size": null}}}, {"quantity": "the reaction energy, in eV", "methods_and_checks": ["Plane-wave PAW DFT on slabs in VASP 6.6.1, with no zero-point terms. A learned potential proposed the structures, r²SCAN+rVV10 converged them, and any other method is a single point on those. Where 17 saddles from the same search were set against experiments, mostly for small molecules on silicon and metals, r²SCAN+rVV10's energy from the gas was off by 0.38 eV on average (70% of their mean size), and too low in 16. Against seven measured activation energies of eliminations from silanes, halodisilanes and germanes in the gas, r²SCAN+rVV10 with zero-point terms was off by 0.18 eV on average (8%), and missed our mark on the changes between like reactions (0.28 eV off, or about 100% of their mean size). On those molecules ωB97M-V (7%) and CCSD(T) (5%) met our marks. The highest step of one atom's removal didn't predict the measured activation energies of eight whole etches of Si and SiO₂, and missed our mark. Three of those, all by halogens or their atoms, had a stage for which no path to a stable product was found, and the other five were off by 0.8 eV on average (about 80%). These checks, and any counts of repeated searches, are from calculations in our DFT code, another code. The quickest 26 of 28 steps that were searched afresh in both codes had the same sort of outcome, though in one a search found only a part of the path. Their r²SCAN+rVV10 barriers and other energies differed by a mean 0.018 eV (under 2%), and by at most 0.05 eV but for two reaction energies (0.13 and 0.28 eV), whose searches probably found different products. The other 2 weren't compared. RPBE has no dispersion term, so can put a state that dispersion binds, as it does a large adsorbed molecule, far too high. The methods' agreement is therefore also counted without it."], "members": [{"member": "1 Ge, bond to *Ge (a back bond)", "note": "Its own record lists a doubt. A search for the etchant's first reaction there has a record of its own.", "r²SCAN+rVV10": -1.37, "HSE06-D3(BJ)": -1.23, "rev-vdW-DF2": -1.31, "RPBE": 0.12}, {"member": "1 Ge, bond to *Si (a back bond)", "note": "Its own record lists a doubt. A search for the etchant's first reaction there has a record of its own.", "r²SCAN+rVV10": -1.65, "HSE06-D3(BJ)": -1.52, "rev-vdW-DF2": -1.59, "RPBE": -0.17}, {"member": "2 Ge, bond to *Ge (a back bond)", "note": "Its own record lists a doubt. A search for the etchant's first reaction there has a record of its own.", "r²SCAN+rVV10": -1.45, "HSE06-D3(BJ)": -1.31, "rev-vdW-DF2": -1.39, "RPBE": 0.02}, {"member": "3 Ge, bond to *Ge (a back bond)", "note": "Its own record lists a doubt. A search for the etchant's first reaction there has a record of its own.", "r²SCAN+rVV10": -1.39, "HSE06-D3(BJ)": -1.25, "rev-vdW-DF2": -1.32, "RPBE": 0.07}], "agreement": {"margin": 0.03, "all methods but RPBE": {"on_each_member's_sign": {"agree": 4, "disagree": 0}, "on_each_pair's_order": {"agree": 5, "disagree": 0, "too_close_to_tell": 1}}, "all methods": {"on_each_member's_sign": {"agree": 1, "disagree": 2, "too_close_to_tell": 1}, "on_each_pair's_order": {"agree": 5, "disagree": 0, "too_close_to_tell": 1}}, "HSE06-D3(BJ) against r²SCAN+rVV10": {"on_each_member's_sign": {"agree": 4, "disagree": 0}, "on_each_pair's_order": {"agree": 5, "disagree": 0, "too_close_to_tell": 1}, "mean_difference": 0.137, "mean_absolute_difference_as_percent_of_the_mean_size": 9.4, "mean_absolute_difference_in_changes_between_members_as_percent_of_their_mean_size": 3.3}, "rev-vdW-DF2 against r²SCAN+rVV10": {"on_each_member's_sign": {"agree": 4, "disagree": 0}, "on_each_pair's_order": {"agree": 5, "disagree": 0, "too_close_to_tell": 1}, "mean_difference": 0.0625, "mean_absolute_difference_as_percent_of_the_mean_size": 4.3, "mean_absolute_difference_in_changes_between_members_as_percent_of_their_mean_size": 3.3}, "RPBE against r²SCAN+rVV10": {"on_each_member's_sign": {"agree": 1, "disagree": 2, "too_close_to_tell": 1}, "on_each_pair's_order": {"agree": 5, "disagree": 0, "too_close_to_tell": 1}, "mean_difference": 1.48, "mean_absolute_difference_as_percent_of_the_mean_size": 100.7, "mean_absolute_difference_in_changes_between_members_as_percent_of_their_mean_size": 11.1}}}]}